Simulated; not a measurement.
{"formula": "MgSiAs2", "space_group": "I-42d", "property": "dielectric response", "method": {"name": "r²SCAN perturbation theory, at 0 K", "program": "dft", "known_error": "In our tests against measurements, in r²SCAN, electronic permittivities of main-group and closed-shell compounds were typically 4% too high (65 crystals), and static ones under 20 were 4% off (85, mostly measured at room temperature)."}, "notes": ["The indices and the reflectance, at normal incidence, hold well below the gap and above the vibrations, and the polarisability is by Clausius and Mossotti's relation. A single permittivity is a mean over directions, and the single index and the reflectance follow from the mean electronic permittivity. The principal indices are listed lowest first, and the birefringence is their spread.", "Tensors have x along a and y in the plane of a and b, and a Born tensor is that of the atom at its site's listed position, with a row for each direction of the field.", "The listed frequencies are harmonic, at Γ and transverse, with each degenerate set given once. Stability away from Γ wasn't calculated.", "The static permittivity is for a cell that keeps its shape, so it leaves out any part from a piezoelectric strain.", "The remaining notes are on the crystal's structure and ground state.", "The gap in r²SCAN is typically 20 to 30% too narrow, by our tests."], "structure": {"cell": {"a": 5.917, "c": 10.686}, "sites": [["Mg", "4a", 0, 0, 0], ["Si", "4b", 0, 0, 0.5], ["As", "8d", 0.2865, 0.25, 0.125]], "relaxed_in": "r²SCAN", "starting_structure": "a calculated one from the Materials Project"}, "values": {"static_permittivity": 10.8, "electronic_permittivity": 8.71, "ionic_permittivity": 2.13, "refractive_index": 2.95, "principal_refractive_indices": [2.926, 2.926, 2.999], "birefringence": 0.073, "reflectance_below_the_gap": 0.244, "electronic_polarisability_Å3_per_formula_unit": 16.1, "static_permittivity_tensor": [[10.7, 0, 0], [0, 10.7, 0], [0, 0, 11.0]], "electronic_permittivity_tensor": [[8.56, 0, 0], [0, 8.56, 0], [0, 0, 8.99]], "born_charges_e": [{"site": "Mg", "mean": 1.95, "tensor": [[2.11, 0.22, 0], [-0.22, 2.11, 0], [0, 0, 1.62]]}, {"site": "Si", "mean": 2.11, "tensor": [[2.04, -0.54, 0], [0.54, 2.04, 0], [0, 0, 2.23]]}, {"site": "As", "mean": -2.03, "tensor": [[-2.0, 0, 0], [0, -2.15, 0.09], [0, -0.01, -1.93]]}], "infrared_active_frequencies_cm-1": [86, 126, 139, 265, 281, 286, 363, 374, 392], "permittivity_that_each_adds": [0.0, 0.0, 0.0, 0.36, 0.52, 0.3, 0.32, 0.11, 0.52], "other_optical_frequencies_cm-1": [137, 170, 196, 219, 286, 388], "highest_polar_longitudinal_frequency_cm-1": 415}, "ground_state": {"method": "r²SCAN", "program": "dft", "energy_above_hull_meV_per_atom": 0, "magnetic_order": "none"}, "notes_on_the_results": {"notes": ["Of the 2.13 that the ions add to the mean permittivity, 0.52 comes from the vibration at 392 cm⁻¹ (kinetic energy 81% Si and 19% As), 0.52 from that at 281 cm⁻¹ (83% Mg and 14% As) and 0.36 from that at 265 cm⁻¹ (64% Mg and 36% As). The polar vibrations' mean frequency, weighted by what each adds and taken over inverse squares, is 311 cm⁻¹.", "The lowest optical vibration's kinetic energy is 78% As and 19% Mg, and the highest one's 81% Si and 19% As."]}, "run_times": {"this_property": ["r²SCAN DFPT Γ-point phonons, permittivity and Born charges with their ground state (8 atoms, 75 k-points, 144-point k-mesh for the field's response in a reduced basis): 3.8 min on 16 vCPUs (Intel Xeon)."]}}